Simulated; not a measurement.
{"formula": "Ti3Nb3Si4", "space_group": "Amm2", "property": "electric field gradients and quadrupole couplings", "method": {"name": "r²SCAN", "program": "dft", "known_error": "In our tests on 74 crystals, 83 quadrupole couplings of various elements lay typically 10% from the measured ones, and within 25% four times in five, though small ones can be far off."}, "notes": ["The gradients are for atoms at rest. Vzz is the tensor's principal value of largest size. A coupling is the size of eQVzz/h, for the isotope's tabulated quadrupole moment Q (Stone, IAEA, INDC(NDS)-0833, 2021). A site's number counts its element's sites in the structure's order."], "caution": "Some of these results are doubtful; see the notes after them.", "values": {"sites": {"Ti1": {"Vzz_1e21_V_per_m2": -0.36, "asymmetry": 0.25, "isotope": "49Ti", "quadrupole_coupling_size_MHz": 2.12, "highest_NQR_line_MHz": 0.451}, "Ti2": {"Vzz_1e21_V_per_m2": -0.72, "asymmetry": 0.59, "isotope": "49Ti", "quadrupole_coupling_size_MHz": 4.3, "highest_NQR_line_MHz": 0.887}, "Nb1": {"Vzz_1e21_V_per_m2": 1.71, "asymmetry": 0.82, "Vzz_axis": "along a", "isotope": "93Nb", "quadrupole_coupling_size_MHz": 13.2, "highest_NQR_line_MHz": 2.08}, "Nb2": {"Vzz_1e21_V_per_m2": -2.19, "asymmetry": 0.34, "Vzz_axis": "along c", "isotope": "93Nb", "quadrupole_coupling_size_MHz": 17.0, "highest_NQR_line_MHz": 2.8}, "Si1": {"Vzz_1e21_V_per_m2": 1.29, "asymmetry": 0.46}, "Si2": {"Vzz_1e21_V_per_m2": 1.47, "asymmetry": 0.92}, "Si3": {"Vzz_1e21_V_per_m2": 1.28, "asymmetry": 0.69}}}, "structure": {"cell": {"a": 3.473, "b": 9.448, "c": 9.406}, "sites": [["Ti", "2a", 0, 0, 0], ["Ti", "4e", 0.5, 0.2499, 0.4203], ["Nb", "2a", 0, 0, 0.3428], ["Nb", "4d", 0, 0.1717, 0.6707], ["Si", "2b", 0.5, 0, 0.5448], ["Si", "2b", 0.5, 0, 0.8015], ["Si", "4e", 0.5, 0.1258, 0.1681]], "relaxed_in": "r²SCAN", "starting_structure": "a guess, made by putting other elements into another crystal's structure, and relaxing or resizing it with learned potentials"}, "ground_state": {"method": "r²SCAN", "program": "dft", "energy_above_hull_meV_per_atom": 0, "magnetic_order": "none"}, "notes_on_the_results": {"notes": ["By Löwdin's projections, Nb1's d orbitals hold 4.58 electrons, and dxy + dx²−y² − (dxz + dyz)/2 − dz² is +0.05, with z along the axis of Vzz; Nb2's d orbitals hold 4.57 electrons, and dxy + dx²−y² − (dxz + dyz)/2 − dz² is −0.09, with z along the axis of Vzz. These counts move charge from anions to cations, so they compare only between sites with like neighbours, and to about 0.03 electron. A positive imbalance makes Vzz more positive, but uneven p orbitals, which aren't counted, often outweigh it.", "At Ti1, Ti2, Si1, Si2 and Si3, a coarser mesh of k-points may change the gradient by up to a quarter, or by 0.04 × 10²¹ V/m² where it is small.", "Where the asymmetry is near 1, Vzz's sign and axis say little."]}, "run_times": {"this_property": ["r²SCAN single point with electric field gradients, 2 runs (10 atoms): 19 s (1,200 k-points) and 37 s (2,592 k-points) on 16 vCPUs (AMD EPYC).", "r²SCAN single point (10 atoms, 576 k-points): 49 s on 4 vCPUs (AMD EPYC).", "Together these used 18 vCPU-minutes."]}}